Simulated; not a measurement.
{"subject": "cubic BN with Sn on 6.25% of the B sites (5.3×10²¹ cm⁻³)", "series": ["Dopants on 6.25% of the B sites of cubic BN (5.3×10²¹ cm⁻³)", "Sn on B in cubic BN"], "host": {"name": "cubic BN", "space_group": "F-43m", "conventional_vectors_ang": {"a": [3.61, 0.0, 0.0], "b": [0.0, 3.61, 0.0], "c": [0.0, 0.0, 3.61]}, "about": "Its lattice was relaxed beforehand in our DFT code, with r²SCAN.", "conduction_edge_at": "X", "valence_edge_at": "Γ"}, "cell": {"about": "One neutral dopant in a periodic cell with the undoped lattice, so the dopants form an ordered array, all of them substitutional, with no pairs, clusters or compensating defects. It doesn't show whether so much can be dissolved, or how much of it would be active in a real sample. In particular, one neutral dopant can't form a negative DX centre by taking another's electron.", "formula": "B15N16Sn", "nearest_dopants_apart_ang": 6.3, "vectors_ang": [[-3.61, 3.61, 3.61], [3.61, -3.61, 3.61], [3.61, 3.61, -3.61]]}, "structure": {"method": "r²SCAN in VASP 6.6.1 (our patched build), on a k-mesh of 4×4×4, shifted off Γ, with our own optimiser. PBEsol first relaxed 6 starts with no symmetry in a cell of 64 atoms: the dopant on its site, with its neighbours moved out or in, with a bond broken in either of two ways, and shaken. r²SCAN then relaxed the lowest few there, each with the symmetry that it nearly had, and the best once more with no symmetry and a bond stretched. The lowest, and up to three others that might be lower at this concentration, were then relaxed in this cell. A form with less symmetry is taken only if it's lower by about 0.03 eV. In r²SCAN, a dopant whose valence differs from the replaced atom's began with a moment, and unless one is given lost it, or was lower without it. A hybrid's own relaxation, which wasn't run, might trap a carrier that this leaves free.", "site": "B site, beside 4 N", "point_group": "-43m", "keeps_the_site's_symmetry": true, "dopant's_move_ang": 0.0, "bonds_ang": ["N 1.887", "N 1.887", "N 1.887", "N 1.887"], "the_replaced_atom's_bonds_ang": ["N 1.563", "N 1.563", "N 1.563", "N 1.563"], "atoms_near_the_dopant_ang": ["Sn 0.000 0.000 0.000", "N 1.089 -1.089 -1.089", "N -1.089 -1.089 1.089", "N -1.089 1.089 -1.089", "N 1.090 1.090 1.090", "B -0.032 -1.858 1.858", "B -0.032 1.858 -1.858", "B -1.858 -0.032 1.858", "B 1.858 1.858 0.032", "B 1.858 0.032 1.858", "B -1.858 1.858 -0.032", "B 0.032 1.858 1.858", "B 0.032 -1.858 -1.858", "B 1.858 -0.032 -1.858", "B 1.858 -1.858 -0.032", "B -1.858 0.032 -1.858", "B -1.858 -1.858 0.032", "N 0.869 -2.706 0.869", "N -2.706 -0.869 -0.869", "N 0.869 0.869 -2.706", "N 2.706 0.869 -0.869", "N 2.706 -0.869 0.869", "N 0.869 2.706 -0.869", "N 0.869 -0.869 2.706", "N -2.706 0.869 0.869", "N -0.869 2.706 0.869", "N -0.869 0.869 2.706", "N -0.869 -0.869 -2.706", "N -0.869 -2.706 -0.869"]}, "lattice_strain": {"method": "r²SCAN in VASP 6.6.1 (our patched build): the doped cell's stress, less the undoped cell's and corrected for the plane waves' cutoff and the forces left on its atoms, over the host's stiffness. This is the strain that would free the cell, to first order, averaged over the dopant's orientations. It includes the free carriers' own effect. The bands below are at the undoped lattice, and the gap's further change is the undoped host's under this strain, in r²SCAN.", "known_error": "Against measured lattices, for 17 dopants in Si, Ge, diamond, GaAs, GaSb and two oxides, the median error in the strain over the dopants' density was 0.25 Å³, or 9%, with every sign right, which passed our check. In those oxides, Nb's in SrTiO₃ was 1% too large, and Sn's in In₂O₃ 37% too small. It has no layered host.", "mean_linear_strain_percent": 2.996, "linear_strain_over_the_dopants'_density_ang3": 5.64, "gap's_further_change_eV": -0.118}, "bands": {"method": "Each method is a self-consistent run in VASP 6.6.1 (our patched build) on the structure above, with a Gaussian smearing of 0.08 eV and no spin–orbit coupling. Our own script unfolds its orbitals by projecting them on the host's Bloch states. A doped cell's band edge is where most of the weight of the host's edge state has gone, so the dopant's own states may lie in the gap beyond it. Where the dopant splits degenerate states, an edge or valley is the mean of those that fold onto one k-point of the cell. Changes are from the same cell with no dopant, and an edge's own shift is against the mean potential at the cores of the host's atoms beyond the dopant's neighbours. A share on an atom is that of the weight within all the atoms' spheres. Carriers count as free where over half of their orbital (or 35%, if that gives a whole number of them) lies on the host's few states nearest the edge, or nearly all on its nearest dozen, and the edge itself holds some. Two filled orbitals that share one such state evenly count as one. The plane waves reach 430 eV, with the PAW files B_GW, N_GW and Sn_d. The undoped host's Fermi surface for that many carriers comes from fine k-meshes of its primitive cell, in the same method, at 0 K, and gives the rigid bands' values. The unfolded band's shift and slope at 2 pairs of k-points then give the values with the dopant, and those with the same carriers in a uniform background in its place. Those points lie away from the array's Bragg planes, on HSE06's surface for the nearest of 0.5, 1, 2 or 3 carriers in the cell. An ordered array also slows an orbital just by mixing in the host's states that it folds nearby, as a random alloy wouldn't. So the slope is divided by that which the same mixture of up to 14 of the nearest would have in the rigid bands. The Fermi level and the edges keep the array's repulsion between those states, except among nearly level ones, whose mean is taken. The optical mass is ne²/ε₀ωp², with ωp unscreened, so a measured plasma edge lies lower by about √ε∞. It has no enhancement by phonons. None of these functionals has the carriers' dynamical screening, which narrows a real doped crystal's gap, and only the hybrid has part of their exchange.", "known_error": "The masses missed our check against measured plasma energies: for 10 pairs of host and dopant, HSE06's median error was 32%, and the meta-GGAs' 19 to 34%. In HSE06, Mo in In₂O₃ got no mass, and counts as a miss. P in Ge was within 1%, Sn in In₂O₃ about 10% too light, C in GaAs 45% too heavy, and Nb in SrTiO₃ 65% too light. Two labs' masses for Al in ZnO themselves differ by a factor of 1.8. The rise of the absorption edge, or of the Fermi level over the valence edge, missed our check: for 10 donors in oxides and GaN, HSE06's was always above the measured one, by a median of 0.24 eV, or 82%, and the meta-GGAs' by 0.23 to 0.29 eV. It had the right order in 39 of the 41 pairs of one lab's samples that differ by over 0.05 eV. The gap's narrowing by carriers missed our check: for Si in β-Ga₂O₃ and Zn in GaAs, HSE06 gave only about 12% of that inferred from measurements, and the meta-GGAs about 5%. In our tests on F in ZnO and Al in Si, a cutoff of 620 eV with finer grids moved the meta-GGAs' change of gap, Fermi level and mass by at most 1%. For Al in 54 atoms of Si, a finer k-mesh moved HSE06's by 3%, 1% and under 1%. The array's shape matters. For 147 dopants in two shapes of cell, scaled to one concentration, r²SCAN's change of gap differed by a median of 0.012 eV (28% of it), and for one in ten by over 0.04 eV, or more than its own size. Between two shapes of cell, for 120 donors and acceptors in r²SCAN, the dopant's effect on the Fermi level differed by a median of 0.006 eV (2% of its depth), and for one in ten by over 0.04 eV (9%). Its effect on the mass differed by under 4% of the mass for nine in ten.", "HSE06, a screened hybrid": {"k_mesh": "3×3×3, through Γ", "spin": "It was run without spin.", "outcome": "Each dopant gives 1 free electron to the host's conduction band, or 5.3×10²¹ cm⁻³.", "undoped_gap_eV": 5.787, "gap_change_eV": -0.471, "conduction_edge": {"shift_eV": -0.504, "weight_kept_percent": 93, "on_the_dopant_percent": 21.0}, "valence_edge": {"shift_eV": -0.034, "weight_kept_percent": 84, "on_the_dopant_percent": 4.9}, "free_electrons": {"with_the_dopant": {"fermi_level_above_the_conduction_edge_eV": 1.059, "fermi_level_above_the_valence_edge_eV": 6.375, "optical_mass_in_electron_masses": 0.53, "unscreened_plasma_energy_eV": 3.72}, "undoped_in_a_uniform_background": {"gap_change_eV": -0.188, "fermi_level_above_the_conduction_edge_eV": 1.209, "optical_mass_in_electron_masses": 0.452, "unscreened_plasma_energy_eV": 4.03}, "undoped_with_rigid_bands": {"fermi_level_above_the_conduction_edge_eV": 1.16, "optical_mass_in_electron_masses": 0.467, "unscreened_plasma_energy_eV": 3.96, "states_at_the_fermi_level_per_eV_cm3": 7.8e+21}}, "band_at_the_fermi_surface": {"slope_over_the_undoped_band's": 0.88, "at_each_pair_of_k_points": [0.88, 0.88], "with_only_the_seven_nearest_put_down_to_the_array": 0.87, "with_the_array's_own_slowing": 0.81, "weight_kept_percent": 76, "on_the_dopant_percent": 18.0, "mostly_in_its_shell": "d", "on_the_replaced_atom_when_undoped_percent": 4.0}, "notes": ["The dopant's effect on the Fermi level's depth is uncertain. Against the uniform background it's -0.15 eV by the sampled k-points, but -0.19 eV by the two cells' own k-meshes, of a depth of 1.06 eV."]}, "r²SCAN, a meta-GGA": {"k_mesh": "6×6×6, shifted off Γ", "spin": "It was started with a moment, and lost it.", "outcome": "Each dopant gives 1 free electron to the host's conduction band, or 5.3×10²¹ cm⁻³.", "undoped_gap_eV": 4.99, "gap_change_eV": -0.343, "conduction_edge": {"shift_eV": -0.376, "weight_kept_percent": 93, "on_the_dopant_percent": 21.0}, "valence_edge": {"shift_eV": -0.033, "weight_kept_percent": 85, "on_the_dopant_percent": 4.7}, "free_electrons": {"with_the_dopant": {"fermi_level_above_the_conduction_edge_eV": 0.972, "fermi_level_above_the_valence_edge_eV": 5.62, "optical_mass_in_electron_masses": 0.588, "unscreened_plasma_energy_eV": 3.53}, "undoped_in_a_uniform_background": {"gap_change_eV": -0.047, "fermi_level_above_the_conduction_edge_eV": 1.132, "optical_mass_in_electron_masses": 0.478, "unscreened_plasma_energy_eV": 3.92}, "undoped_with_rigid_bands": {"fermi_level_above_the_conduction_edge_eV": 1.126, "optical_mass_in_electron_masses": 0.48, "unscreened_plasma_energy_eV": 3.91, "states_at_the_fermi_level_per_eV_cm3": 8e+21}, "rigid_bands'_change_with_spin_orbit_coupling": {"fermi_level's_depth_eV": 0.0, "optical_mass_percent": 0}}, "band_at_the_fermi_surface": {"slope_over_the_undoped_band's": 0.82, "at_each_pair_of_k_points": [0.81, 0.82], "with_only_the_seven_nearest_put_down_to_the_array": 0.8, "with_the_array's_own_slowing": 0.74, "weight_kept_percent": 71, "on_the_dopant_percent": 18.0, "mostly_in_its_shell": "d", "on_the_replaced_atom_when_undoped_percent": 4.1}, "notes": ["The dopant's effect on the Fermi level's depth is uncertain. Against the uniform background it's -0.16 eV by the sampled k-points, but -0.11 eV by the two cells' own k-meshes, of a depth of 0.97 eV."]}, "TASK, a meta-GGA made for band gaps": {"k_mesh": "6×6×6, shifted off Γ", "spin": "It was started with a moment, and lost it.", "outcome": "Each dopant gives 1 free electron to the host's conduction band, or 5.3×10²¹ cm⁻³.", "undoped_gap_eV": 5.445, "gap_change_eV": -0.429, "conduction_edge": {"shift_eV": -0.438, "weight_kept_percent": 93, "on_the_dopant_percent": 21.0}, "valence_edge": {"shift_eV": -0.009, "weight_kept_percent": 85, "on_the_dopant_percent": 4.4}, "free_electrons": {"with_the_dopant": {"fermi_level_above_the_conduction_edge_eV": 1.022, "fermi_level_above_the_valence_edge_eV": 6.038, "optical_mass_in_electron_masses": 0.57, "unscreened_plasma_energy_eV": 3.59}, "undoped_in_a_uniform_background": {"gap_change_eV": -0.117, "fermi_level_above_the_conduction_edge_eV": 1.211, "optical_mass_in_electron_masses": 0.45, "unscreened_plasma_energy_eV": 4.04}, "undoped_with_rigid_bands": {"fermi_level_above_the_conduction_edge_eV": 1.193, "optical_mass_in_electron_masses": 0.456, "unscreened_plasma_energy_eV": 4.01, "states_at_the_fermi_level_per_eV_cm3": 7.5e+21}}, "band_at_the_fermi_surface": {"slope_over_the_undoped_band's": 0.8, "at_each_pair_of_k_points": [0.79, 0.81], "with_only_the_seven_nearest_put_down_to_the_array": 0.78, "with_the_array's_own_slowing": 0.72, "weight_kept_percent": 69, "on_the_dopant_percent": 19.0, "mostly_in_its_shell": "d", "on_the_replaced_atom_when_undoped_percent": 4.1}, "notes": ["The dopant's effect on the Fermi level's depth is uncertain. Against the uniform background it's -0.19 eV by the sampled k-points, but -0.11 eV by the two cells' own k-meshes, of a depth of 1.02 eV.", "The mass with the dopant is rough, and may change much with the cell, since the band keeps only 69% of its weight at the sampled k-points."]}, "LAK, a meta-GGA made for gaps and bonding": {"k_mesh": "6×6×6, shifted off Γ", "spin": "It was started with a moment, and lost it.", "outcome": "Each dopant gives 1 free electron to the host's conduction band, or 5.3×10²¹ cm⁻³.", "undoped_gap_eV": 5.528, "gap_change_eV": -0.471, "conduction_edge": {"shift_eV": -0.47, "weight_kept_percent": 93, "on_the_dopant_percent": 21.0}, "valence_edge": {"shift_eV": 0.0, "weight_kept_percent": 84, "on_the_dopant_percent": 5.1}, "free_electrons": {"with_the_dopant": {"fermi_level_above_the_conduction_edge_eV": 0.953, "fermi_level_above_the_valence_edge_eV": 6.01, "optical_mass_in_electron_masses": 0.588, "unscreened_plasma_energy_eV": 3.53}, "undoped_in_a_uniform_background": {"gap_change_eV": -0.099, "fermi_level_above_the_conduction_edge_eV": 1.112, "optical_mass_in_electron_masses": 0.481, "unscreened_plasma_energy_eV": 3.9}, "undoped_with_rigid_bands": {"fermi_level_above_the_conduction_edge_eV": 1.097, "optical_mass_in_electron_masses": 0.487, "unscreened_plasma_energy_eV": 3.88, "states_at_the_fermi_level_per_eV_cm3": 8.2e+21}}, "band_at_the_fermi_surface": {"slope_over_the_undoped_band's": 0.83, "at_each_pair_of_k_points": [0.83, 0.83], "with_only_the_seven_nearest_put_down_to_the_array": 0.81, "with_the_array's_own_slowing": 0.74, "weight_kept_percent": 71, "on_the_dopant_percent": 18.0, "mostly_in_its_shell": "d", "on_the_replaced_atom_when_undoped_percent": 4.2}, "notes": ["The dopant's effect on the Fermi level's depth is uncertain. Against the uniform background it's -0.16 eV by the sampled k-points, but -0.11 eV by the two cells' own k-meshes, of a depth of 0.95 eV."]}, "agreement": "The methods agree on the number of free carriers. At the undoped lattice the gap narrows in HSE06, r²SCAN, TASK and LAK. Against the rigid bands', the optical mass rises in HSE06, r²SCAN, TASK and LAK."}, "run_times": ["PBEsol relaxation of a doped cell in VASP, 6 runs (64 atoms): 132 to 214 s each on 8 vCPUs (AMD EPYC, Intel Xeon).", "r²SCAN relaxation of a doped cell in VASP, 3 runs (32 to 64 atoms): 94 to 205 s each on 8 vCPUs (AMD EPYC, Intel Xeon).", "r²SCAN relaxation of a doped cell in VASP (64 atoms): 847 s on 32 vCPUs (AMD EPYC).", "r²SCAN bands of the doped cell in VASP, 2 runs (32 atoms): 177 to 317 s each on 8 vCPUs (AMD EPYC, Intel Xeon).", "r²SCAN stress of the doped cell in VASP (32 atoms): 339 s on 8 vCPUs (AMD EPYC).", "r²SCAN stress of the undoped cell in VASP (32 atoms): 219 s on 8 vCPUs (AMD EPYC).", "r²SCAN bands of the undoped cell in VASP (32 atoms): 107 s on 8 vCPUs (Intel Xeon).", "r²SCAN bands of the undoped cell with carriers in a uniform background in VASP (32 atoms): 138 s on 8 vCPUs (AMD EPYC).", "TASK bands of the doped cell in VASP (32 atoms): 297 s on 8 vCPUs (AMD EPYC).", "TASK bands of the undoped cell in VASP (32 atoms): 107 s on 8 vCPUs (Intel Xeon).", "TASK bands of the undoped cell with carriers in a uniform background in VASP (32 atoms): 108 s on 8 vCPUs (Intel Xeon).", "LAK bands of the doped cell in VASP (32 atoms): 253 s on 8 vCPUs (AMD EPYC).", "LAK bands of the undoped cell in VASP (32 atoms): 92 s on 8 vCPUs (Intel Xeon).", "LAK bands of the undoped cell with carriers in a uniform background in VASP (32 atoms): 123 s on 8 vCPUs (AMD EPYC).", "HSE06 bands of the doped cell in VASP (32 atoms): 324 s on 16 vCPUs (Intel Xeon).", "HSE06 bands of the undoped cell in VASP (32 atoms): 247 s on 16 vCPUs (Intel Xeon).", "HSE06 bands of the undoped cell with carriers in a uniform background in VASP (32 atoms): 372 s on 16 vCPUs (AMD EPYC)."]}